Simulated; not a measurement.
{"formula": "Sc4BiSb3", "space_group": "I4/mmm", "property": "electric field gradients and quadrupole couplings", "method": {"name": "r²SCAN+rVV10", "program": "dft", "known_error": "In our tests on 74 crystals, 83 quadrupole couplings of various elements lay typically 10% from the measured ones, and within 25% four times in five, though small ones can be far off."}, "notes": ["The gradients are for atoms at rest. Vzz is the tensor's principal value of largest size. A coupling is the size of eQVzz/h, for the isotope's tabulated quadrupole moment Q (Stone, IAEA, INDC(NDS)-0833, 2021, and for Bi arXiv:2503.19488). A site's number counts its element's sites in the structure's order. The gradients are calculated with harder PAW data than usual, which can change the gradients at elements other than Bi by about a tenth.", "Spin–orbit coupling is left out, which can move the gradients at and beside Bi and Sb. In our tests it moved some heavy elements' by next to nothing, and Bi's in Bi₂Se₃ by over half."], "caution": "Some of these results are doubtful; see the notes after them.", "structure": {"cell": {"a": 5.892, "c": 11.774}, "sites": [["Sc", "4c", 0, 0.5, 0], ["Sc", "4e", 0, 0, 0.2529], ["Bi", "2a", 0, 0, 0], ["Sb", "2b", 0, 0, 0.5], ["Sb", "4d", 0, 0.5, 0.25]], "relaxed_in": "r²SCAN+rVV10", "starting_structure": "a calculated one from the Alexandria database"}, "values": {"sites": {"Sc1": {"Vzz_1e21_V_per_m2": 0.09, "asymmetry": 1.0, "isotope": "45Sc", "quadrupole_coupling_size_MHz": 0.46, "highest_NQR_line_MHz": 0.088}, "Sc2": {"Vzz_1e21_V_per_m2": 0.0}, "Bi": {"Vzz_1e21_V_per_m2": 3.11, "asymmetry": 0.0, "Vzz_axis": "along c (towards a neighbouring Sc)", "isotope": "209Bi", "quadrupole_coupling_size_MHz": 31.8, "highest_NQR_line_MHz": 5.3}, "Sb1": {"Vzz_1e21_V_per_m2": -1.58, "asymmetry": 0.0, "isotope": "121Sb", "quadrupole_coupling_size_MHz": 20.7, "highest_NQR_line_MHz": 6.21}, "Sb2": {"Vzz_1e21_V_per_m2": -0.08, "asymmetry": 0.0, "isotope": "121Sb", "quadrupole_coupling_size_MHz": 1.09, "highest_NQR_line_MHz": 0.326}}}, "ground_state": {"method": "r²SCAN+rVV10", "program": "dft", "energy_above_hull_meV_per_atom": 5, "magnetic_order": "none"}, "notes_on_the_results": {"notes": ["By Löwdin's projections, Bi's p orbital along the axis of Vzz holds 1.34 electrons, and the two across it 1.34 each on average. These counts move charge from anions to cations, so they compare only between sites with like neighbours, and to about 0.03 electron. In our tests an imbalance of under 0.2 electron followed the gradient poorly.", "At Sc2, Vzz is under 0.005 in size, and is counted as zero.", "At Sc1, Sb1 and Sb2, a coarser mesh of k-points may change the gradient by up to a quarter, or by 0.04 × 10²¹ V/m² where it is small.", "Where the asymmetry is near 1, Vzz's sign and axis say little."]}, "run_times": {"this_property": ["r²SCAN+rVV10 single point with electric field gradients, 2 runs (8 atoms, 800 eV cutoff): 22 s (972 k-points) and 28 s (2,025 k-points) on 16 vCPUs (AMD EPYC).", "r²SCAN+rVV10 single point (8 atoms, 432 k-points): 24 s on 4 vCPUs (AMD EPYC).", "Together these used 15 vCPU-minutes."]}}